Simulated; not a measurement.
{"material": "amorphous SiO₂/largely crystalline HfO₂ with an oxide layer of 50% Bi and 50% Ge", "family": "dipole layers between amorphous silica and largely crystalline hafnia", "design": {"dopant": "Ge", "codopant": "Bi", "share": 50}, "added_cations_1e14_per_cm2": {"Bi": 3.63, "Ge": 3.63}, "method": "Learned potentials made this structure. NEP89 quenched the two films, and PET-MAD relaxed them, and then, with every mass set to 25 u, melted the middle of the stack at 5000 K, held it at 3200 K for 4.5 ps, cooled it to 1400 K in 9 ps and then to 100 K, and relaxed it. r²SCAN at 500 eV (PAW, Γ point, dipole correction) then relaxed it for up to 12 steps, towards 0.12 eV/Å. Atoms tagged 0 stayed where the potentials put them, and those tagged 2 moved as one body. The undoped stacks' and crystalline oxides' values were calculated beforehand in the DFT code, with the same PAW files. A threshold shift is the vacuum step of a blank, which is the same stack with a layer of HfO₂, less this stack's.", "check_against_measurements": "This method missed its check: for six elements, differences between mean shifts were 0.32 V off, where 0.25 was allowed and predicting no change gives 0.44. That supports a large change's direction, and not its size. The other quantities are unchecked. No measured shift was compared for Bi. No measured shift was compared for Ge.", "limits": "There is no silicon channel, gate metal or fixed charge, and the layer was put at the interface by hand. The potentials have no explicit long-range electrostatics. PET-MAD's energies favour large dipoles more than r²SCAN's do, so it probably exaggerates differences between layers. The slab's free faces can set its gap. The melt's height is fixed by an assumed volume for each oxide, which the added thickness mostly repeats.", "note": "This is one small glass. Its step scatters from glass to glass by 0.6 to 1.2 V, depending on the layer, so only the mean of many is a prediction. A state's shares are as the DFT code divides it among the atoms, and another division would give other shares.", "zero_of_the_shifts": "The blank only adds HfO₂ to HfO₂, which should shift nothing, yet its vacuum step lies 0.26 ± 0.05 V from that of the stack with no layer, for an unknown cause. So the zero of these shifts is unsure by about that much, and those from the blank were mostly more negative than the measured ones.", "threshold_shift_of_all_cells_V": {"mean": -0.493, "standard_error": 0.067, "cells": 128, "mean_from_the_stack_with_no_layer": -0.228}, "r2SCAN": {"vacuum_step_hafnia_less_silica_eV": -0.763, "slab_gap_eV": 3.954, "highest_filled_state_shares": {"O": 0.95, "Si": 0.0, "Hf": 0.05, "Bi": 0.0, "Ge": 0.0}, "lowest_empty_state_shares": {"O": 0.44, "Si": 0.01, "Hf": 0.11, "Bi": 0.41, "Ge": 0.03}, "threshold_shift_V": -0.205, "largest_force_left_eV_per_angstrom": 0.117, "dopants": {"Bi": {"effective_coordination_number": 3.76, "oxygen_bond_angstrom": 2.21, "share_of_its_oxygens_on_Si": 0.46, "share_of_its_oxygens_on_Hf": 0.23}, "Ge": {"effective_coordination_number": 3.98, "oxygen_bond_angstrom": 1.761, "share_of_its_oxygens_on_Si": 0.27, "share_of_its_oxygens_on_Hf": 0.33}}, "Si_O_Si_bridges": 41, "oxygens_on_one_Si": 14, "O_O_bonds": 0}, "structure_from_the_learned_potentials": {"cell_angstrom": [10.5, 10.5, 29.0], "elements": "O O O Si O O Si O O Si Si Si O O Si Si O Si O Si O Si Si Si O O Si O Si O O O Si Si O O Si O O Si O O Si O O O O O O O O O O Si O Si Si O O Si O O O O O O O O Si O O O O Hf Hf O O O O O O O O Hf Hf O O Hf O O O Hf O O O O Hf Hf O O O O Hf O Hf O O O Hf O Hf Hf O O O O O Hf Hf Hf O O O Hf Hf O O Hf O Hf O O O Hf O Hf O O O O Hf O Hf O O O Bi Ge O O Ge Bi O O Ge O O O O Ge O O Bi O O Bi", "tags": "0110111100111100010000100000110111010111101111010000110011100111100010102121122122212112121111111122221112222122121112211221221112222211211222111111111111111111111111", "positions_angstrom": [[9.99, 1.163, 5.217], [8.518, 7.752, 15.505], [9.668, 2.727, 14.519], [6.334, 0.602, 7.007], [10.414, 8.374, 9.113], [9.846, 2.124, 19.842], [6.601, 2.558, 11.026], [0.625, 9.632, 11.17], [8.33, 4.993, 7.71], [7.31, 4.896, 8.974], [0.131, 1.666, 9.07], [4.41, 8.626, 9.742], [8.387, 9.312, 10.494], [0.128, 2.763, 10.233], [10.016, 8.405, 7.598], [2.273, 7.023, 6.827], [2.165, 5.665, 5.929], [8.633, 6.112, 11.375], [5.89, 4.426, 8.293], [10.462, 2.546, 6.006], [2.137, 4.033, 7.998], [7.879, 7.685, 5.784], [4.104, 6.026, 11.406], [8.198, 4.75, 6.093], [9.816, 9.944, 7.097], [5.176, 10.099, 6.455], [4.969, 8.501, 6.677], [7.59, 0.715, 5.988], [0.547, 2.041, 15.171], [5.391, 5.424, 12.192], [8.616, 7.689, 7.221], [7.328, 3.502, 9.916], [0.338, 4.136, 11.042], [9.903, 8.696, 10.59], [2.608, 6.528, 8.352], [9.378, 4.697, 11.48], [9.007, 10.452, 5.772], [3.567, 4.985, 10.239], [5.046, 1.985, 11.052], [7.92, 0.181, 9.716], [2.919, 0.421, 11.484], [3.49, 7.952, 6.232], [3.344, 6.786, 16.772], [9.791, 7.24, 11.245], [9.319, 0.796, 9.291], [7.623, 6.075, 10.067], [8.546, 9.016, 5.02], [1.234, 3.869, 12.332], [6.987, 0.029, 8.372], [0.841, 7.789, 6.876], [8.214, 6.169, 5.25], [1.482, 3.083, 5.646], [4.941, 0.155, 13.152], [4.553, 0.51, 11.598], [6.249, 7.796, 5.939], [5.566, 3.624, 6.894], [2.354, 5.161, 9.17], [4.653, 7.343, 10.658], [1.452, 0.746, 9.246], [2.477, 4.132, 6.414], [10.492, 2.224, 7.589], [7.374, 1.122, 10.911], [5.124, 9.883, 10.531], [2.834, 9.059, 9.647], [2.914, 6.423, 12.414], [5.664, 2.043, 7.207], [4.088, 3.887, 6.266], [4.992, 8.235, 8.266], [1.959, 10.212, 10.378], [6.736, 4.058, 5.846], [0.976, 5.213, 10.006], [9.41, 3.754, 5.663], [3.432, 0.34, 21.966], [8.58, 0.427, 19.685], [2.019, 5.597, 22.451], [2.251, 5.322, 20.193], [2.155, 9.178, 20.249], [8.64, 2.098, 23.931], [8.642, 9.094, 23.932], [7.675, 4.024, 18.292], [0.904, 0.347, 22.166], [6.155, 3.848, 22.166], [0.582, 9.098, 23.978], [6.338, 9.17, 17.728], [9.936, 0.346, 23.558], [6.986, 0.74, 18.263], [0.687, 0.718, 14.2], [2.02, 9.097, 22.451], [4.647, 1.915, 19.76], [8.641, 5.598, 23.933], [10.413, 10.471, 18.984], [8.987, 3.947, 19.869], [7.457, 2.236, 20.319], [1.835, 3.002, 15.141], [2.674, 3.11, 18.038], [5.139, 4.505, 19.556], [6.195, 5.53, 18.296], [3.636, 3.281, 16.154], [8.683, 7.341, 21.974], [3.39, 9.095, 23.924], [8.684, 0.342, 21.975], [0.582, 2.098, 23.979], [1.262, 9.091, 18.434], [8.438, 9.37, 17.776], [0.926, 5.804, 18.851], [6.156, 0.349, 22.166], [3.43, 3.844, 21.968], [0.902, 3.847, 22.163], [4.683, 7.347, 23.553], [7.439, 5.638, 20.246], [7.272, 9.098, 22.459], [2.018, 2.098, 22.45], [9.671, 9.002, 13.335], [5.83, 2.097, 23.979], [5.462, 3.638, 17.134], [6.993, 4.638, 14.75], [0.125, 4.038, 18.413], [4.683, 0.346, 23.551], [9.936, 3.846, 23.557], [0.93, 1.932, 18.543], [2.142, 2.015, 20.34], [0.905, 7.346, 22.165], [6.157, 7.348, 22.168], [3.386, 3.644, 19.878], [4.683, 3.847, 23.552], [5.83, 5.596, 23.98], [10.336, 7.606, 18.792], [6.201, 2.495, 18.727], [4.293, 3.957, 14.256], [7.27, 2.098, 22.458], [3.388, 2.095, 23.921], [3.39, 5.598, 23.923], [0.583, 5.596, 23.978], [9.936, 7.346, 23.557], [4.933, 9.552, 19.025], [8.594, 7.317, 19.848], [3.432, 7.343, 21.966], [2.251, 7.25, 17.944], [7.777, 9.146, 20.321], [8.681, 3.845, 21.975], [7.271, 5.598, 22.46], [5.83, 9.099, 23.979], [3.546, 0.16, 19.849], [8.049, 6.527, 12.864], [8.686, 0.156, 15.375], [0.485, 9.046, 16.322], [7.861, 2.986, 15.728], [9.203, 9.241, 16.226], [6.821, 3.229, 12.47], [0.343, 6.84, 14.167], [5.834, 4.306, 13.473], [2.002, 5.109, 13.837], [2.368, 0.312, 18.204], [4.873, 6.827, 17.353], [5.401, 0.55, 14.846], [2.949, 5.257, 16.447], [0.236, 1.687, 16.714], [3.069, 7.758, 15.505], [7.168, 7.301, 18.346], [9.17, 7.414, 13.9], [5.836, 9.683, 15.887], [9.965, 5.689, 20.234], [1.546, 8.76, 14.388], [4.178, 1.396, 15.734], [6.742, 1.642, 14.545], [9.17, 0.616, 13.393]]}, "structure_after_r2SCAN": {"cell_angstrom": [10.5, 10.5, 29.0], "elements": "O O O Si O O Si O O Si Si Si O O Si Si O Si O Si O Si Si Si O O Si O Si O O O Si Si O O Si O O Si O O Si O O O O O O O O O O Si O Si Si O O Si O O O O O O O O Si O O O O Hf Hf O O O O O O O O Hf Hf O O Hf O O O Hf O O O O Hf Hf O O O O Hf O Hf O O O Hf O Hf Hf O O O O O Hf Hf Hf O O O Hf Hf O O Hf O Hf O O O Hf O Hf O O O O Hf O Hf O O O Bi Ge O O Ge Bi O O Ge O O O O Ge O O Bi O O Bi", "tags": "0110111100111100010000100000110111010111101111010000110011100111100010102121122122212112121111111122221112222122121112211221221112222211211222111111111111111111111111", "positions_angstrom": [[9.99, 1.163, 5.217], [8.176, 7.702, 15.387], [9.351, 2.705, 14.342], [6.334, 0.602, 7.007], [10.36, 8.351, 9.124], [9.355, 1.966, 19.637], [6.522, 2.568, 10.999], [0.591, 9.576, 11.181], [8.33, 4.993, 7.71], [7.31, 4.896, 8.974], [0.113, 1.642, 9.059], [4.377, 8.61, 9.729], [8.354, 9.327, 10.51], [0.17, 2.74, 10.214], [10.016, 8.405, 7.598], [2.273, 7.023, 6.827], [2.165, 5.665, 5.929], [8.574, 6.071, 11.346], [5.89, 4.426, 8.293], [10.462, 2.546, 6.006], [2.137, 4.033, 7.998], [7.879, 7.685, 5.784], [4.018, 6.052, 11.399], [8.198, 4.75, 6.093], [9.816, 9.944, 7.097], [5.176, 10.099, 6.455], [4.969, 8.501, 6.677], [7.59, 0.715, 5.988], [0.237, 2.062, 15.002], [5.245, 5.429, 12.245], [8.616, 7.689, 7.221], [7.308, 3.502, 9.917], [0.31, 4.137, 10.99], [9.851, 8.666, 10.604], [2.608, 6.528, 8.352], [9.332, 4.661, 11.407], [9.007, 10.452, 5.772], [3.513, 4.984, 10.244], [4.969, 1.995, 10.976], [7.887, 0.188, 9.723], [2.839, 0.442, 11.409], [3.49, 7.952, 6.232], [3.012, 6.774, 16.71], [9.726, 7.208, 11.252], [9.275, 0.824, 9.309], [7.577, 6.088, 10.039], [8.546, 9.016, 5.02], [1.212, 3.908, 12.276], [6.987, 0.029, 8.372], [0.841, 7.789, 6.876], [8.214, 6.169, 5.25], [1.482, 3.083, 5.646], [4.833, 0.13, 13.064], [4.467, 0.524, 11.526], [6.249, 7.796, 5.939], [5.566, 3.624, 6.894], [2.322, 5.165, 9.162], [4.641, 7.333, 10.647], [1.384, 0.655, 9.191], [2.477, 4.132, 6.414], [10.492, 2.224, 7.589], [7.297, 1.128, 10.897], [5.064, 9.896, 10.478], [2.79, 9.001, 9.642], [2.787, 6.501, 12.333], [5.664, 2.043, 7.207], [4.088, 3.887, 6.266], [4.992, 8.235, 8.266], [1.901, 10.158, 10.349], [6.736, 4.058, 5.846], [0.913, 5.225, 9.944], [9.41, 3.754, 5.663], [2.932, 0.186, 21.82], [8.094, 0.262, 19.49], [1.52, 5.442, 22.305], [1.754, 5.18, 20.072], [1.689, 9.048, 20.115], [8.14, 1.944, 23.785], [8.142, 8.94, 23.786], [7.246, 3.882, 18.181], [0.404, 0.193, 22.02], [5.656, 3.694, 22.02], [0.082, 8.944, 23.832], [5.856, 8.921, 17.597], [9.436, 0.192, 23.412], [6.492, 0.611, 18.115], [0.406, 0.73, 14.05], [1.52, 8.942, 22.305], [4.166, 1.792, 19.634], [8.141, 5.444, 23.787], [9.956, 10.344, 18.792], [8.535, 3.791, 19.746], [6.986, 2.084, 20.181], [1.499, 3.053, 15.02], [2.246, 3.021, 17.877], [4.641, 4.403, 19.394], [5.782, 5.386, 18.174], [3.298, 3.182, 16.042], [8.184, 7.187, 21.828], [2.89, 8.94, 23.778], [8.184, 0.188, 21.829], [0.082, 1.943, 23.833], [0.814, 8.96, 18.304], [7.962, 9.291, 17.643], [0.453, 5.679, 18.732], [5.656, 0.195, 22.02], [2.931, 3.69, 21.822], [0.403, 3.692, 22.017], [4.184, 7.192, 23.407], [6.948, 5.504, 20.098], [6.772, 8.944, 22.313], [1.518, 1.944, 22.305], [9.453, 8.962, 13.282], [5.33, 1.943, 23.833], [5.105, 3.511, 17.009], [6.722, 4.606, 14.79], [-0.324, 3.914, 18.285], [4.183, 0.192, 23.405], [9.436, 3.692, 23.411], [0.487, 1.79, 18.392], [1.654, 1.89, 20.184], [0.405, 7.192, 22.019], [5.657, 7.194, 22.022], [2.914, 3.521, 19.74], [4.184, 3.692, 23.406], [5.33, 5.442, 23.834], [9.891, 7.494, 18.68], [5.735, 2.34, 18.614], [4.037, 3.857, 14.142], [6.77, 1.944, 22.312], [2.889, 1.941, 23.776], [2.891, 5.444, 23.777], [0.084, 5.441, 23.832], [9.436, 7.192, 23.411], [4.491, 9.434, 18.905], [8.148, 7.172, 19.715], [2.933, 7.188, 21.82], [1.817, 7.092, 17.825], [7.281, 8.989, 20.151], [8.181, 3.691, 21.829], [6.771, 5.443, 22.314], [5.33, 8.945, 23.833], [3.094, 0.023, 19.716], [7.908, 6.435, 12.794], [8.319, 0.129, 15.249], [0.074, 9.025, 16.218], [7.619, 2.921, 15.704], [8.786, 9.209, 16.121], [6.69, 3.236, 12.45], [0.114, 6.811, 14.156], [5.628, 4.237, 13.47], [1.907, 5.179, 13.77], [1.932, 0.182, 18.069], [4.53, 6.965, 17.331], [5.107, 0.504, 14.794], [2.849, 5.219, 16.325], [-0.116, 1.659, 16.524], [2.717, 7.767, 15.474], [6.864, 7.096, 18.133], [8.952, 7.364, 13.852], [5.492, 9.59, 15.771], [9.491, 5.549, 20.105], [1.22, 8.785, 14.317], [3.783, 1.28, 15.609], [6.358, 1.705, 14.566], [8.88, 0.586, 13.289]]}, "run_times": ["melt and quench of 2 cells with the learned potential PET-MAD, 64 runs (166 atoms): 2,166 to 7,622 s each on 4 vCPUs (AMD EPYC, Intel Xeon).", "r²SCAN relaxation, 128 runs (166 atoms): 136 to 1,329 s each on 16 vCPUs (AMD EPYC, Intel Xeon).", "HSE06 single point, 4 runs (166 atoms): 404 to 640 s each on 16 vCPUs (AMD EPYC, Intel Xeon)."]}